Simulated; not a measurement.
{"formula": "Al2Se2S", "space_group": "Imm2", "property": "electronic permittivity and Born charges", "method": {"name": "HSE06 perturbation theory, with the ions held, on the structure from r²SCAN+rVV10", "program": "dft", "known_error": "In our tests of HSE06 on 19 crystals without moments, the electronic permittivity was typically 2% from the measured one, and at worst 35% too low."}, "notes": ["The indices and the reflectance, at normal incidence, hold well below the gap and above the vibrations, and the polarisability is by Clausius and Mossotti's relation. A single permittivity is a mean over directions, and the single index and the reflectance follow from the mean electronic permittivity. The principal indices are listed lowest first, and the birefringence is their spread.", "Tensors have x along a and y in the plane of a and b, and a Born tensor is that of the atom at its site's listed position, with a row for each direction of the field.", "The structure's stability wasn't tested in HSE06.", "The remaining notes are on the crystal's structure and ground state.", "The gap in r²SCAN+rVV10 is typically 20 to 30% too narrow, by our tests."], "caution": "Some of these results are doubtful; see the notes after them.", "structure": {"cell": {"a": 3.814, "b": 11.353, "c": 5.498}, "sites": [["Al", "4d", 0, 0.1558, 0], ["Se", "4d", 0, 0.3386, 0.2267], ["S", "2a", 0, 0, 0.2333]], "relaxed_in": "r²SCAN+rVV10", "starting_structure": "a calculated one, made by putting other elements into a structure from the Materials Project or the Crystallography Open Database and relaxing it with the learned potential PET-OMat"}, "values": {"electronic_permittivity": 5.04, "refractive_index": 2.25, "principal_refractive_indices": [2.222, 2.241, 2.273], "birefringence": 0.051, "reflectance_below_the_gap": 0.147, "electronic_polarisability_Å3_per_formula_unit": 16.3, "electronic_permittivity_tensor": [[5.17, 0, 0], [0, 5.02, 0], [0, 0, 4.94]], "born_charges_e": [{"site": "Al", "mean": 2.53, "tensor": [[2.66, 0, 0], [0, 2.63, -0.52], [0, 0.57, 2.3]]}, {"site": "Se", "mean": -1.64, "tensor": [[-2.11, 0, 0], [0, -1.24, -0.6], [0, -0.53, -1.58]]}, {"site": "S", "mean": -1.78, "tensor": [[-1.11, 0, 0], [0, -2.79, 0], [0, 0, -1.44]]}]}, "ground_state": {"method": "r²SCAN+rVV10", "program": "dft", "energy_above_hull_meV_per_atom": 19, "magnetic_order": "none"}, "notes_on_the_results": {"notes": ["Those differ slightly, which adds to the error of any difference between the runs, and can by itself fail a check.", "The field's first k-mesh was too coarse, so HSE06's response is from a finer one."]}, "run_times": {"this_property": ["HSE06 single point (5 atoms, 48 k-points): 6 s on 16 vCPUs (Intel Xeon).", "HSE06 DFPT permittivity and Born charges with their ground state (5 atoms, 48 k-points): 3.8 min on 16 vCPUs (Intel Xeon).", "HSE06 DFPT permittivity and Born charges with their ground state (5 atoms, 135 k-points, further k-points of its own for the field's response): 62 s on 16 vCPUs (Intel Xeon).", "Together these used 79 vCPU-minutes."]}}